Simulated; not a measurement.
{"step": "Rh(acac)(cod)* → Rh(cod)* + acac*", "covered_by": "B*, 37 in the cell, or 23.5 a nm²", "abbreviations": {"acac": "acetylacetonate, C5H7O2", "cod": "1,5-cyclooctadiene, C8H12"}, "face": "Rh(111)", "about": "Part of a network of reactions for the thermal atomic layer deposition of Rh on itself. The slab was cut from the crystal at rev-vdW-DF2's lattice (a = 3.811 Å), and is 6.6 Å thick, with its lowest 50% of atoms held. In rev-vdW-DF2's tests of this slab with Cl, CO and an adatom, a finer k-mesh than the energies' moved an energy of adsorption by up to 0.01 eV (0.6%), a wider cell (where the site was the same) by 0.04 eV (2.1%), and more held layers by 0.06 eV (3.0%), where the percentages are of those energies' mean size. The clean slab has no moment in rev-vdW-DF2, but r²SCAN+rVV10 has a magnetic state that is 3 meV an atom lower, which isn't used.", "method": "Plane-wave PAW DFT in our DFT code. rev-vdW-DF2 made the structures and vibrations, from starts that learned potentials proposed, and r²SCAN+rVV10, optB88-vdW and RPBE are single points on those structures. optB88-vdW is close kin to rev-vdW-DF2, so their agreement shows little. RPBE has no dispersion, so it binds large fragments too weakly, to the slab and to each other. A star marks what is adsorbed. Energies are electronic, with no zero-point energy unless they say so. PET-MAD ran with D3 dispersion. The slab is Rh100, with its lowest 50 atoms held, in a cell of 1.57 nm² by 27.5 Å, with a dipole correction. Its k-mesh is 2×2 shifted for structures and 3×3 for energies, which are extrapolated from a Gaussian smearing of 0.2 eV. Each energy had a search for lower electronic states. rev-vdW-DF2's also tested for a magnet, and the other methods have spin only where it found one. In a bond or a structure the slab's atoms are marked (s) and the layer's (l), and z is from the slab's highest atom under the layer alone. Atoms count as bonded within 1.22 times the sum of their covalent radii plus 0.1 Å, and hollows of different stacking aren't told apart. Wavenumbers are with the slab held still, so by the reduced mass the stretch of a bond to one of its atoms is too low, by up to about half where that atom is much the lighter. The layer is held still too, so the stretch of a heavy atom's bond to one of its light atoms can be several times too low. The layer serves as the surface. Its atoms stay near their places in the lowest arrangement found in which all touch the slab, and none of the slab's moves by over about 1.8 Å. Each energy is taken against that layer alone. Whatever the equation names is added to the whole layer. Whether such a layer would form, or last at a process's temperature, isn't tested here. Each reactant and product is at its lowest found, in a cell of its own with the whole layer.", "the_layer_alone_in_rev-vdW-DF2": {"copies_by_their_bonds": {"B to 3 Rh": 19, "B to 2 Rh": 11, "B to 1 Rh": 7}, "contacts_of_bonding_length_between_copies": {"B–B": 61}}, "search": "The learned potential PET-MAD began 32 scans, and refined the lowest. Another search began from a low pose of Rh(acac)(cod)* that DFT had relaxed. DFT tried only the lowest few paths, and a lower one may exist. Moves between sites are taken to be faster than the step.", "known_errors": ["Against 15 barriers of small molecules on Ru, Rh, Ir and NiAl, derived from measurements (three are those of functionals that match molecular beams, one of them RPBE), the mean absolute error was 0.41 eV (46% of the mean size) in rev-vdW-DF2, 0.50 (55%) in r²SCAN+rVV10, 0.35 (39%) in optB88-vdW and 0.16 (18%) in RPBE. On average rev-vdW-DF2 put the 7 from the gas 0.56 eV (77%) too low, the 5 splittings on the surface 0.29 eV (31%) too low and the 3 recombinations 0.28 eV (22%) too high. In rev-vdW-DF2, 29 differences between them of over 0.2 eV (0.87 on average) were 58% off, and 86% had the right sign. So rev-vdW-DF2 missed our pass mark (0.2 eV and 25%, with differences under 50% off and 85% right in sign). RPBE met it. Trends between faces are barely tested. No measured case had a halogen, a precursor or a large ligand, or was on Mo or a silicide.", "In all 26 whole reactions that were checked against tabulated enthalpies (of metal halides, carbonyls and RuO₄), all four methods put the way from the gaseous precursor to the film too far uphill, by a mean 1.6 to 1.9 eV a molecule (47% to 57% of the mean size). Their spread doesn't show this error, and how it's shared among the steps is unknown.", "That check is of clean faces. Among spectators only two values were checked, water's binding among O on Ru and CO's barrier to burning among O on Rh (with 0.44 of a layer, against the measured 0.5), and the mean absolute error was 0.18 eV (20% of the mean size) in rev-vdW-DF2, 0.33 (37%) in r²SCAN+rVV10, 0.18 (21%) in optB88-vdW and 0.27 (30%) in RPBE. These are too few for a pass.", "A lower arrangement may exist. A fragment that is no step's reactant has seldom had such a start.", "Of 161 random states and tops on covered faces, a search twice as long from another seed found one lower by over 0.1 eV for 29 (18%), by 1.12 eV at most, and only a higher one for 25. It found one for 1 of the 2 that had none.", "In 14 random cases with no spin in the narrower cells, VASP's r²SCAN+rVV10 gave the saddles' heights over their two ends within 0.008 eV of this program's on average (1.0% of their mean size), and 0.04 eV at worst."], "outcome": "The top is a saddle that was converged on DFT's forces, with a negative curvature along its mode. DFT relaxations from its two sides gave the structures before and after it. Those could stop at 0.05 eV/Å, so either may be a shelf and no true minimum. It's the highest point of a path of several stages, not all of which DFT followed. The saddle's mode hardly changes the reacting Rh–O distance, so it's mainly another motion, such as a turn, a slide or an approach to the slab.", "top_above_the_reactants_eV": {"covered": {"rev-vdW-DF2": 0.47, "r²SCAN+rVV10": 0.54, "optB88-vdW": 0.48, "RPBE": 0.41, "range": "0.13 eV, 27% of their mean size (0.07 eV without RPBE)"}, "clean": {"rev-vdW-DF2": 0.35, "r²SCAN+rVV10": 0.48, "optB88-vdW": 0.36, "RPBE": 0.08}}, "top_above_the_free_molecule_eV": {"covered": {"rev-vdW-DF2": -2.16, "r²SCAN+rVV10": -2.22, "optB88-vdW": -2.26, "RPBE": 0.2, "range": "2.46 eV, 144% of their mean size (0.10 eV without RPBE)", "signs": "differ, but only by RPBE's"}, "clean": {"rev-vdW-DF2": -2.33, "r²SCAN+rVV10": -2.9, "optB88-vdW": -2.38, "RPBE": 0.59}}, "rise_of_the_top_from_the_clean_face_eV": {"rev-vdW-DF2": 0.17, "r²SCAN+rVV10": 0.67, "optB88-vdW": 0.12, "RPBE": -0.39, "range": "1.06 eV, 314% of their mean size (0.55 eV without RPBE)", "signs": "differ, but only by RPBE's"}, "rates": {"about": "By transition-state theory, at kT/h over the highest in free energy of the top and the two sides, with no tunnelling, diffusion or count of equivalent paths. Where two fragments meet, a constant is per site, and is to be multiplied by both coverages. The adsorbate's atoms vibrate harmonically on a rigid slab, with imaginary modes and those under 50 cm⁻¹ raised to that, which understates the entropy of what is loosely bound. They leave out the layer's own vibrations and the entropy of its arrangements. The products apart have no energy here, so no rise to them is counted.", "°C": [200, 300, 400], "forward": {"rev-vdW-DF2_zero_point_change_to_the_top_eV": -0.03, "rev-vdW-DF2_prefactor_over_the_top_at_300_°C_per_s": "7.0e+12", "log10_rate_constant_per_s": {"rev-vdW-DF2": [8.1, 9.0, 9.6], "r²SCAN+rVV10": [7.4, 8.4, 9.1], "optB88-vdW": [8.1, 8.9, 9.5], "RPBE": [8.9, 9.6, 10.1], "range": [1.5, 1.2, 1.0], "range_without_RPBE": [0.7, 0.6, 0.5]}}, "from_the_gas": {"about": "Of an ideal gas that is trapped at every collision, and then either leaves or takes this step, on 15 sites a nm².", "collisions_per_site_and_s_at_10_Pa": [4600.0, 4200.0, 3800.0], "log10_chance_per_collision": {"rev-vdW-DF2": [0.0, 0.0, 0.0], "r²SCAN+rVV10": [0.0, 0.0, 0.0], "optB88-vdW": [0.0, 0.0, 0.0], "RPBE": [-9.7, -9.2, -8.8], "range": [9.7, 9.2, 8.8], "range_without_RPBE": [0.0, 0.0, 0.0]}}}, "in_rev-vdW-DF2": {"apart": {"Rh(acac)(cod)*": "Rh to 2 B; C to 1 B (×2)"}, "along_the_path": {"before": {"eV_against_the_top_on_the_structures_mesh": -0.04, "parting_Rh1–O7_Å": 2.23, "bonded": "Rh to 3 B; C to 1 B (×2)"}, "top": {"eV_against_the_top_on_the_structures_mesh": 0.0, "parting_Rh1–O7_Å": 2.26, "bonded": "Rh to 3 B; C to 1 B (×2)"}, "after": {"eV_against_the_top_on_the_structures_mesh": -1.04, "parting_Rh1–O7_Å": 2.8, "bonded": "Rh to 4 B; C to 1 B (×2); O to 1 B"}}, "at_the_top": {"bonds_to_the_slab_Å": {"Rh1–B(l)": [2.04, 2.23, 2.35], "C8–B(l)": [1.66], "C18–B(l)": [1.61]}, "own_bonds_Å": {"C2–C6": 1.5, "Rh1–O7": 2.26, "C6–O7": 1.24, "C6–C8": 1.49, "C8–C10": 1.51, "C10–C11": 1.51, "C10–O15": 1.23, "Rh1–C16": 2.09, "C16–C18": 1.52, "C18–C20": 1.53, "C20–C23": 1.53, "Rh1–C26": 2.22, "C23–C26": 1.5, "Rh1–C28": 2.18, "C26–C28": 1.4, "C28–C30": 1.52, "C16–C33": 1.53, "C30–C33": 1.55}, "bader_charge_e": -0.74, "bader_charges_e": {"Rh1": 0.37, "C2": -0.01, "C6": 0.91, "O7": -1.13, "C8": -0.47, "C10": 0.94, "C11": -0.01, "O15": -1.09, "C16": -0.06, "C18": -0.48, "C20": 0.05, "C23": 0.04, "C26": -0.08, "C28": -0.1, "C30": 0.06, "C33": 0.04}, "work_function_eV": {"the_layer_alone": 5.3, "with_it": 4.2}, "wavenumbers_cm-1": "41 55 67 71 79 90 104 114 136 138 145 154 159 161 179 208 234 240 268 300 308 334 360 364 371 437 475 480 506 551 564 616 630 667 681 684 753 794 804 843 847 853 863 872 932 949 956 961 966 979 990 1000 1012 1027 1038 1076 1095 1098 1131 1142 1173 1178 1193 1216 1218 1257 1273 1304 1312 1312 1330 1330 1332 1343 1363 1401 1402 1408 1412 1416 1421 1432 1456 1485 1578 1638 2806 2871 2893 2913 2920 2938 2939 2952 2956 2974 2975 2980 2983 2996 2997 3003 3028 3053 3054", "structure_Å": "Rh1 0.00 0.00 3.37; C2 3.29 1.34 4.63; H3 3.23 0.43 4.01; H4 3.28 1.03 5.68; H5 4.24 1.85 4.41; C6 2.09 2.20 4.37; O7 0.94 1.74 4.47; C8 2.31 3.61 3.92; H9 3.23 4.02 4.35; C10 1.14 4.55 4.03; C11 1.43 5.88 4.69; H12 0.53 6.51 4.68; H13 2.24 6.38 4.14; H14 1.79 5.72 5.73; O15 0.03 4.31 3.56; C16 -1.79 0.57 4.30; H17 -1.94 1.58 3.87; C18 -2.90 -0.37 3.87; H19 -3.86 0.11 4.16; C20 -2.87 -1.74 4.56; H21 -3.78 -2.29 4.28; H22 -2.95 -1.59 5.65; C23 -1.67 -2.61 4.20; H24 -1.67 -3.51 4.84; H25 -1.80 -2.99 3.18; C26 -0.29 -2.01 4.27; H27 0.45 -2.60 3.72; C28 0.20 -1.12 5.23; H29 1.29 -1.12 5.38; C30 -0.63 -0.49 6.33; H31 0.04 -0.11 7.11; H32 -1.25 -1.26 6.81; C33 -1.49 0.68 5.79; H34 -0.96 1.62 5.97; H35 -2.45 0.75 6.34; B(l) 0.19 1.37 1.63; B(l) 0.53 -0.30 1.43; B(l) -1.28 -0.16 1.41; B(l) 2.55 3.44 2.28; B(l) -2.89 -0.37 2.25"}}, "notes": ["Rh(acac)(cod)* is bound differently on the clean face (Rh to 2 Rh; C to 1 Rh (×3); O to 1 Rh (×2)), so the two faces' values are of unlike states.", "On the clean face, the Rh–O distance is already 2.63 Å in the minimum before the saddle, which is past what counts as a bond."], "doubts": ["Some of these results are doubtful; see the notes after them."], "notes_on_the_results": {"doubts": ["Rh(acac)(cod)* moves an atom of the slab or the layer by 0.94 Å, so it doesn't simply lie on the face as that was cut.", "In rev-vdW-DF2 1 of 5 starts of Rh(acac)(cod)* didn't stay as they were. The lowest of those left the surface or changed its bonds, 0.33 eV above the given state.", "On a rigid slab the saddle has no imaginary mode, so its lowest one is left out of the rates.", "The top moves an atom of the slab or the layer by 0.89 Å, so it doesn't simply lie on the face as that was cut."]}, "run_times": ["a search for a fragment's layers with the learned potential PET-MAD (137 atoms): 9,647 s on 16 vCPUs (Intel Xeon).", "anneals by molecular dynamics, and relaxations with a learned potential, and not DFT (137 atoms): 132 s on one shared H100.", "relaxations with a learned potential, and not DFT (137 atoms): 2 s on one shared H100.", "rev-vdW-DF2 relaxation of a slab in our DFT code, 5 runs (137 atoms): 223 to 568 s each on 16 vCPUs (AMD EPYC, Intel Xeon).", "rev-vdW-DF2 single point on a slab in our DFT code, with a search for lower electronic states, 2 runs (137 atoms): 65 to 3,332 s each on 16 vCPUs (AMD EPYC, Intel Xeon).", "a search for a fragment's poses with the learned potential PET-MAD (172 atoms): 5,333 s on 16 vCPUs (Intel Xeon).", "a search for a step's saddles with the learned potential PET-MAD, 2 runs (172 atoms): 4,281 to 5,186 s each on 16 vCPUs (AMD EPYC).", "rev-vdW-DF2 search for a saddle and its ends in our DFT code, with the learned potential PET-MAD choosing the steps, 2 runs (172 atoms): 3,357 to 7,850 s each on 16 vCPUs (AMD EPYC, Intel Xeon).", "a run of our DFT code that needed more memory, 2 runs (137 to 172 atoms): 733 to 1,018 s each on 16 vCPUs (AMD EPYC, Intel Xeon).", "rev-vdW-DF2 single point on a slab in our DFT code, with a search for lower electronic states, 2 runs (137 to 172 atoms): 461 to 605 s each on 32 vCPUs (AMD EPYC).", "r²SCAN+rVV10 single point on a slab in our DFT code, with a search for lower electronic states, 2 runs (137 to 172 atoms): 564 s each on 16 vCPUs (AMD EPYC, Intel Xeon).", "optB88-vdW single point on a slab in our DFT code, with a search for lower electronic states, 2 runs (137 to 172 atoms): 470 to 504 s each on 16 vCPUs (Intel Xeon).", "RPBE single point on a slab in our DFT code, with a search for lower electronic states, 2 runs (137 to 172 atoms): 116 to 229 s each on 16 vCPUs (AMD EPYC).", "rev-vdW-DF2 force constants of an adsorbate by finite differences in our DFT code, 6 runs (172 atoms): 1,567 to 5,016 s each on 16 vCPUs (AMD EPYC, Intel Xeon)."]}